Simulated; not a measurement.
{"formula": "Ag2Cu2Cl5", "space_group": "P2_1/m", "property": "orbital make-up of the electronic states", "method": {"name": "r²SCAN+U+rVV10 (U = 3 eV on Cu), with Löwdin's projections of the states", "program": "our DFT code", "known_error": "In our tests on eleven compounds of Cr to Ni, VASP's U, which acts on other orbitals than our DFT code's, gave the d states 1 to 9 points more of the valence edge, in one made the lowest empty state another band's, and moved the d states' centre up by up to 0.4 eV and the anion's p down by up to 0.6 in the five where those were compared, while another choice of orbitals often changes a share by 10 to 60% of itself."}, "notes": ["Our DFT code projects the states on free atoms' orbitals, made orthogonal by Löwdin's method, and our own script averages over energy, so counts and shares are approximate.", "A shell's centre is the mean energy of the middle 80% of its filled states, over all its element's atoms, and its marks are the means around their 10% and 90% points. Its count includes its share of the bonds, so a formally empty shell has one too.", "Energies are from the valence-band top, and states are counted down to −12 eV, or −17 for Cl 3p. A shell may have gaps between its marks, so its centre is a mean and needn't be a level. Weight in a distant band can pull a mark far out, and the centre too.", "The U lowers the filled states of the shell that it acts on and raises the empty ones, so these figures depend on its size.", "The shares of the highest filled and the lowest empty state are means over any states that are degenerate with them. Those within 0.3 eV can differ, since a flatter band nearby can outweigh that state.", "The rest of the states lies in shells that aren't named, such as most elements' outer s, or in no orbital, as between the atoms. Most metals' empty p shells aren't projected on, so their neighbours' counts and shares take in part of that weight.", "The remaining notes are on the crystal's structure and ground state.", "r²SCAN+U+rVV10 can choose the wrong magnetic order, or give one to a crystal that really has none.", "With a U, an order of the d orbitals can distort a crystal far more than it really does."], "caution": "The crystal's structure or ground state is in some doubt; see the notes after the results.", "values": {"filled_shells": {"Ag 4d": {"electrons_per_atom": 9.9, "centre_eV": -2.26, "lower_mark_eV": -4.0, "upper_mark_eV": -0.9}, "Cu 3d": {"electrons_per_atom": 9.6, "centre_eV": -2.85, "lower_mark_eV": -4.6, "upper_mark_eV": -1.3}, "Cl 3p": {"electrons_per_atom": 5.6, "centre_eV": -3.2, "lower_mark_eV": -5.1, "upper_mark_eV": -0.9}}, "shares_within_0.3_eV_of_the_valence_band_top_percent": {"Cl 3p": 52, "Ag 4d": 42, "Cu 3d": 4, "the rest": 2}, "shares_within_0.3_eV_of_the_conduction_band_bottom_percent": {"Cu 3d": 52, "Cl 3p": 39, "Ag 4d": 5, "the rest": 3}, "shares_of_the_highest_filled_state_percent": {"Cl 3p": 54, "Ag 4d": 40, "Cu 3d": 4, "the rest": 1}, "shares_of_the_lowest_empty_state_percent": {"Cu 3d": 56, "Cl 3p": 36, "Ag 4d": 4, "the rest": 4}}, "structure": {"cell": {"a": 6.445, "b": 7.056, "c": 8.77, "beta": 110.25}, "sites": [["Ag", "2e", 0.3169, 0.25, 0.1615], ["Ag", "2e", 0.6534, 0.25, 0.977], ["Cu", "4f", 0.0063, 0.0461, 0.6958], ["Cl", "2a", 0, 0, 0], ["Cl", "2e", 0.1392, 0.25, 0.3966], ["Cl", "2e", 0.7356, 0.25, 0.6123], ["Cl", "4f", 0.3689, 0.0057, 0.7818]], "relaxed_in": "r²SCAN+U+rVV10 (U = 3 eV on Cu)", "starting_structure": "a calculated one from the Alexandria database"}, "ground_state": {"method": "r²SCAN+U+rVV10", "program": "our DFT code", "energy_above_hull_meV_per_atom": 49, "magnetic_order": "antiferromagnetic"}, "notes_on_the_results": {"notes": ["The remaining notes are on the crystal's structure and ground state.", "The crystal's relaxation began in space group C2/m with 9 atoms in the primitive cell, and didn't keep that symmetry.", "The electrons with a U may settle in several states, and this is the lowest that a search found in this cell.", "Where a spin is spread over several atoms, as here, the gap in r²SCAN+U+rVV10 was mostly from a tenth to nearly all of HSE06's in our tests."]}, "run_times": {"this_property": ["Our DFT code, r²SCAN+U+rVV10 single point with density of states (36 atoms, 45 k-points, 324-point k-mesh for the density of states, spin-polarised): 9.8 min on 16 vCPUs (Intel Xeon)."]}}